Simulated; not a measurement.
{"material": "amorphous SiO₂/largely crystalline HfO₂ with an oxide layer of 50% V and 50% Y, at 3.6×10¹⁴ cations/cm²", "family": "thinner and thicker dipole layers between amorphous silica and largely crystalline hafnia", "design": {"dopant": "V", "codopant": "Y", "share": 50, "cations": 4}, "added_cations_1e14_per_cm2": {"V": 1.81, "Y": 1.81}, "method": "Learned potentials made this structure. NEP89 quenched the two films, and PET-MAD relaxed them, and then, with every mass set to 25 u, melted the middle of the stack at 5000 K, held it at 3200 K for 4.5 ps, cooled it to 1400 K in 9 ps and then to 100 K, and relaxed it. r²SCAN at 500 eV (PAW, Γ point, dipole correction) then relaxed it for up to 12 steps, towards 0.12 eV/Å. Atoms tagged 0 stayed where the potentials put them, and those tagged 2 moved as one body. The undoped stacks' and crystalline oxides' values were calculated beforehand in the DFT code, with the same PAW files. A threshold shift is the vacuum step of a blank, which is the same stack with a layer of HfO₂, less this stack's. The blank's layer has as many cations as this one. What HSE06 adds to the blank is taken from a blank with eight. No cell was tested for whether bonds still join the silica to the hafnia.", "check_against_measurements": "At this dose the method failed its check. With La, Al and Y, mean shifts from the blank were 0.165 V off, where predicting no shift gives 0.166, though the three came out in the measured order. From the stack with no layer, which wasn't the check's zero, they were 0.05 V off. The measured values were interpolated or scaled from other doses, and the other elements and quantities are unchecked at this one. No measured shift was compared for V. Measured with Y alone, in other stacks: −0.14 V for 0.1 nm of its oxide, and −0.22 V for 0.7 nm (Zheng et al., IEEE Transactions on Electron Devices, 2022).", "limits": "There is no silicon channel, gate metal or fixed charge, and the layer was put at the interface by hand. The potentials have no explicit long-range electrostatics. PET-MAD's energies favour large dipoles more than r²SCAN's do, so it probably exaggerates differences between layers. The slab's free faces can set its gap. The melt's height is fixed by an assumed volume for each oxide, which the added thickness mostly repeats.", "note": "This is one small glass. Its step scatters from glass to glass by 0.6 to 1.2 V, depending on the layer, so only the mean of many is a prediction. A state's shares are as the DFT code divides it among the atoms, and another division would give other shares.", "zero_of_the_shifts": "The blank only adds HfO₂ to HfO₂, which should shift nothing, yet its vacuum step lies 0.21 ± 0.05 V from that of the stack with no layer, for an unknown cause. So the zero of these shifts is unsure by about that much, and those from the blank were mostly more negative than the measured ones. This layer's mean shift is negative from the blank and positive from the stack with no layer, so the calculation doesn't show which way it moves a threshold.", "threshold_shift_of_all_cells_V": {"mean": -0.202, "standard_error": 0.075, "cells": 128, "mean_from_the_stack_with_no_layer": 0.011}, "r2SCAN": {"vacuum_step_hafnia_less_silica_eV": -2.482, "slab_gap_eV": 1.981, "highest_filled_state_shares": {"O": 0.96, "Si": 0.03, "Hf": 0.0, "V": 0.0, "Y": 0.01}, "lowest_empty_state_shares": {"O": 0.28, "Si": 0.0, "Hf": 0.02, "V": 0.69, "Y": 0.0}, "threshold_shift_V": 0.607, "largest_force_left_eV_per_angstrom": 0.1, "dopants": {"V": {"effective_coordination_number": 3.91, "oxygen_bond_angstrom": 1.713, "share_of_its_oxygens_on_Si": 0.38, "share_of_its_oxygens_on_Hf": 0.5}, "Y": {"effective_coordination_number": 4.13, "oxygen_bond_angstrom": 2.186, "share_of_its_oxygens_on_Si": 0.56, "share_of_its_oxygens_on_Hf": 0.33}}, "Si_O_Si_bridges": 40, "oxygens_on_one_Si": 17, "O_O_bonds": 0}, "structure_from_the_learned_potentials": {"cell_angstrom": [10.5, 10.5, 28.0], "elements": "O Si Si Si O O O Si O O O Si Si O Si O Si Si Si O Si O O Si O O O Si Si O O O O O Si O O Si O O Si O O O O Si O O Si O O O O Si O Si O O O Si Si O O Si O O O O O O O O Hf O O Hf O O O O Hf O O Hf Hf O Hf O O O Hf O Hf O O O O O Hf O Hf O O O Hf O O Hf O O Hf Hf O O Hf O O O O Hf Hf O O O O Hf O Hf O O Hf O O O Hf O O O Hf O Hf O O Hf O V V O O Y Y O O O O O", "tags": "111000111110010001101110010110011100010110000011001010110000011100100001212122111212211222111112212121112212111121222211221111222212112222221121111111111111", "positions_angstrom": [[2.652, 4.964, 19.08], [3.046, 3.27, 19.103], [6.366, 7.325, 9.166], [1.159, 3.825, 5.912], [6.919, 7.622, 5.927], [6.469, 1.469, 6.149], [10.392, 4.448, 10.005], [0.823, 4.003, 11.278], [6.534, 8.8, 12.809], [9.19, 1.81, 10.214], [4.169, 10.381, 11.012], [8.874, 3.632, 6.237], [10.361, 4.846, 8.412], [9.568, 7.652, 16.666], [3.841, 4.795, 5.716], [1.033, 4.197, 7.498], [7.846, 0.888, 6.826], [7.65, 1.374, 9.923], [3.852, 9.217, 9.959], [4.77, 3.497, 5.316], [7.004, 7.991, 14.157], [7.493, 0.42, 13.908], [2.588, 0.399, 13.094], [8.081, 8.376, 6.811], [1.217, 0.791, 8.148], [10.479, 4.064, 12.693], [1.856, 8.238, 7.329], [3.688, 3.062, 15.876], [1.078, 10.01, 9.356], [8.982, 2.022, 6.531], [10.392, 9.069, 8.781], [6.631, 6.458, 14.269], [5.111, 8.192, 9.91], [8.68, 8.166, 14.103], [2.26, 1.358, 7.046], [3.602, 4.779, 7.315], [3.718, 9.927, 8.539], [10.389, 1.39, 11.176], [2.317, 4.683, 5.123], [6.79, 2.674, 10.261], [3.743, 3.958, 11.37], [7.567, 8.204, 8.371], [1.594, 2.268, 5.897], [10.159, 4.002, 5.286], [4.715, 6.122, 5.394], [6.066, 3.047, 6.2], [6.513, 3.721, 17.431], [7.252, 0.218, 11.071], [0.318, 7.854, 7.805], [0.245, 6.421, 8.578], [2.221, 8.936, 10.024], [8.157, 9.908, 6.27], [4.941, 4.677, 12.109], [4.162, 3.597, 8.257], [1.096, 2.438, 11.003], [6.735, 10.414, 12.559], [7.372, 3.883, 5.675], [3.384, 2.216, 7.858], [7.768, 0.681, 8.412], [3.17, 9.232, 7.163], [5.41, 7.195, 6.404], [4.053, 3.981, 9.779], [6.966, 6.267, 10.198], [3.855, 0.872, 12.224], [5.585, 6.609, 7.919], [2.811, 0.039, 6.269], [3.685, 2.407, 11.851], [9.612, 7.793, 6.684], [8.996, 4.578, 7.56], [4.389, 8.449, 6.472], [5.712, 3.369, 7.772], [0.497, 10.492, 10.775], [4.228, 0.082, 22.448], [1.062, 3.873, 17.051], [5.7, 0.083, 21.063], [0.528, 9.003, 17.613], [2.935, 8.839, 22.82], [8.22, 7.081, 20.869], [5.055, 2.092, 15.751], [4.115, 9.915, 15.186], [5.627, 1.998, 17.873], [8.223, 3.582, 20.87], [4.056, 4.46, 15.266], [4.228, 3.582, 22.451], [6.812, 5.335, 21.355], [1.772, 8.937, 19.217], [2.375, 0.054, 15.004], [5.695, 7.083, 21.061], [0.129, 1.832, 22.871], [0.128, 8.834, 22.874], [0.52, 1.978, 17.13], [1.925, 0.119, 17.219], [8.234, 3.924, 18.51], [7.093, 1.835, 19.254], [4.191, 8.654, 18.961], [2.974, 0.083, 20.862], [5.376, 8.831, 22.876], [6.982, 8.949, 19.07], [9.48, 3.582, 22.451], [8.79, 4.619, 16.677], [1.561, 5.337, 21.349], [9.507, 8.91, 18.917], [7.147, 0.654, 16.958], [10.065, 2.431, 15.255], [1.565, 1.834, 21.348], [0.444, 7.086, 21.058], [7.05, 7.041, 17.272], [6.815, 1.832, 21.356], [9.742, 5.645, 18.747], [9.894, 0.144, 17.121], [3.276, 0.001, 18.821], [5.982, 0.348, 15.235], [5.7, 3.583, 21.064], [7.164, 5.447, 19.329], [1.564, 8.835, 21.347], [0.449, 0.084, 21.058], [0.126, 5.334, 22.874], [5.373, 5.334, 22.877], [0.865, 9.035, 15.229], [0.049, 5.478, 16.862], [9.478, 7.083, 22.451], [8.226, 0.076, 20.87], [9.48, 2.207, 18.424], [4.218, 1.949, 19.395], [4.851, 0.062, 17.569], [8.418, 0.288, 18.547], [2.972, 3.585, 20.867], [9.482, 0.08, 22.45], [8.186, 5.335, 22.824], [8.189, 1.835, 22.826], [8.333, 7.136, 18.782], [2.932, 5.339, 22.82], [4.486, 6.804, 17.277], [1.791, 2.123, 19.066], [6.813, 8.833, 21.354], [2.968, 7.092, 20.865], [0.447, 3.585, 21.058], [2.936, 1.836, 22.819], [4.225, 7.085, 22.449], [5.376, 1.832, 22.877], [5.678, 8.502, 17.541], [2.431, 2.055, 15.527], [8.186, 8.832, 22.827], [3.027, 6.944, 18.646], [0.174, 6.295, 14.811], [10.081, 7.821, 15.036], [9.56, 2.854, 13.662], [2.267, 4.677, 11.502], [6.429, 8.825, 15.491], [5.911, 5.412, 16.044], [6.885, 4.496, 11.407], [5.296, 0.675, 13.043], [8.016, 3.39, 13.416], [3.734, 3.236, 17.536], [1.459, 7.08, 17.429], [9.898, 1.396, 12.734]]}, "structure_after_r2SCAN": {"cell_angstrom": [10.5, 10.5, 28.0], "elements": "O Si Si Si O O O Si O O O Si Si O Si O Si Si Si O Si O O Si O O O Si Si O O O O O Si O O Si O O Si O O O O Si O O Si O O O O Si O Si O O O Si Si O O Si O O O O O O O O Hf O O Hf O O O O Hf O O Hf Hf O Hf O O O Hf O Hf O O O O O Hf O Hf O O O Hf O O Hf O O Hf Hf O O Hf O O O O Hf Hf O O O O Hf O Hf O O Hf O O O Hf O O O Hf O Hf O O Hf O V V O O Y Y O O O O O", "tags": "111000111110010001101110010110011100010110000011001010110000011100100001212122111212211222111112212121112212111121222211221111222212112222221121111111111111", "positions_angstrom": [[2.772, 5.416, 18.898], [3.112, 3.72, 18.955], [6.352, 7.361, 9.153], [1.159, 3.825, 5.912], [6.919, 7.622, 5.927], [6.469, 1.469, 6.149], [10.385, 4.49, 10.008], [0.874, 4.102, 11.243], [6.512, 9.054, 12.752], [9.264, 1.891, 10.094], [4.201, 10.456, 10.97], [8.874, 3.632, 6.237], [10.361, 4.846, 8.412], [9.559, 8.068, 16.563], [3.841, 4.795, 5.716], [1.033, 4.197, 7.498], [7.846, 0.888, 6.826], [7.707, 1.477, 9.853], [3.853, 9.249, 9.966], [4.77, 3.497, 5.316], [7.024, 8.33, 14.115], [7.522, 0.72, 13.792], [2.591, 0.565, 12.989], [8.081, 8.376, 6.811], [1.217, 0.791, 8.148], [10.535, 4.2, 12.658], [1.856, 8.238, 7.329], [3.694, 3.454, 15.698], [1.068, 10.028, 9.354], [8.982, 2.022, 6.531], [10.392, 9.069, 8.781], [6.656, 6.807, 14.271], [5.1, 8.214, 9.915], [8.694, 8.519, 14.013], [2.26, 1.358, 7.046], [3.602, 4.779, 7.315], [3.718, 9.927, 8.539], [10.427, 1.499, 11.105], [2.317, 4.683, 5.123], [6.875, 2.79, 10.201], [3.784, 4.096, 11.333], [7.567, 8.204, 8.371], [1.594, 2.268, 5.897], [10.159, 4.002, 5.286], [4.715, 6.122, 5.394], [6.066, 3.047, 6.2], [6.533, 4.194, 17.301], [7.304, 0.357, 11.006], [0.318, 7.854, 7.805], [0.245, 6.421, 8.578], [2.221, 8.984, 10.061], [8.157, 9.908, 6.27], [4.986, 4.794, 12.081], [4.162, 3.597, 8.257], [1.149, 2.534, 10.977], [6.755, 10.645, 12.479], [7.372, 3.883, 5.675], [3.384, 2.216, 7.858], [7.768, 0.681, 8.412], [3.17, 9.232, 7.163], [5.41, 7.195, 6.404], [4.079, 4.068, 9.752], [6.987, 6.35, 10.203], [3.868, 1.008, 12.124], [5.585, 6.609, 7.919], [2.811, 0.039, 6.269], [3.701, 2.54, 11.776], [9.612, 7.793, 6.684], [8.996, 4.578, 7.56], [4.389, 8.449, 6.472], [5.712, 3.369, 7.772], [0.495, 10.568, 10.762], [4.273, 0.56, 22.31], [1.134, 4.284, 16.916], [5.745, 0.561, 20.925], [0.541, 9.438, 17.497], [2.98, 9.318, 22.682], [8.265, 7.559, 20.73], [5.095, 2.529, 15.581], [4.136, 10.312, 15.163], [5.667, 2.46, 17.72], [8.269, 4.06, 20.732], [3.993, 4.876, 15.111], [4.273, 4.061, 22.312], [6.857, 5.813, 21.216], [1.818, 9.39, 19.087], [2.392, 0.413, 14.913], [5.74, 7.562, 20.923], [0.174, 2.31, 22.733], [0.174, 9.312, 22.735], [0.548, 2.4, 17.022], [1.952, 0.548, 17.108], [8.265, 4.367, 18.377], [7.131, 2.312, 19.114], [4.224, 9.122, 18.852], [3.02, 0.562, 20.724], [5.421, 9.309, 22.738], [7.017, 9.411, 18.941], [9.525, 4.06, 22.313], [8.885, 4.967, 16.556], [1.607, 5.815, 21.211], [9.544, 9.348, 18.812], [7.183, 1.116, 16.83], [10.101, 2.709, 15.18], [1.61, 2.313, 21.209], [0.489, 7.564, 20.92], [7.027, 7.466, 17.178], [6.86, 2.311, 21.218], [9.761, 6.078, 18.616], [9.919, 0.582, 17.031], [3.31, 0.465, 18.688], [6.006, 0.756, 15.115], [5.745, 4.062, 20.926], [7.195, 5.903, 19.198], [1.609, 9.313, 21.208], [0.494, 0.562, 20.919], [0.172, 5.812, 22.735], [5.418, 5.812, 22.738], [0.873, 9.436, 15.173], [0.104, 5.876, 16.739], [9.523, 7.561, 22.312], [8.271, 0.555, 20.732], [9.529, 2.648, 18.336], [4.294, 2.445, 19.284], [4.886, 0.528, 17.469], [8.441, 0.744, 18.421], [3.018, 4.063, 20.728], [9.528, 0.559, 22.312], [8.231, 5.813, 22.686], [8.234, 2.313, 22.687], [8.363, 7.584, 18.634], [2.978, 5.817, 22.682], [4.455, 7.304, 17.124], [1.856, 2.571, 18.953], [6.858, 9.311, 21.216], [3.013, 7.57, 20.726], [0.492, 4.063, 20.92], [2.981, 2.314, 22.681], [4.27, 7.563, 22.311], [5.422, 2.311, 22.738], [5.696, 8.95, 17.424], [2.465, 2.43, 15.346], [8.231, 9.31, 22.688], [3.044, 7.425, 18.523], [0.21, 6.688, 14.731], [10.101, 8.215, 14.94], [9.565, 3.044, 13.582], [2.302, 4.804, 11.46], [6.462, 9.236, 15.404], [5.789, 5.842, 15.971], [6.937, 4.592, 11.358], [5.313, 0.903, 12.951], [8.034, 3.611, 13.341], [3.756, 3.609, 17.365], [1.462, 7.51, 17.335], [9.9, 1.592, 12.656]]}, "run_times": ["melt and quench of 2 cells with the learned potential PET-MAD, 64 runs (156 atoms): 1,928 to 7,287 s each on 4 vCPUs (AMD EPYC, Intel Xeon).", "r²SCAN relaxation, 128 runs (156 atoms): 80 to 894 s each on 16 vCPUs (AMD EPYC, Intel Xeon).", "HSE06 single point, 4 runs (156 atoms): 507 to 569 s each on 16 vCPUs (AMD EPYC)."]}